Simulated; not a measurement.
{"formula": "Fe2Ni2Cu", "space_group": "C2/m", "property": "Bader charges", "method": {"name": "r²SCAN, with Bader's analysis of the density", "program": "our DFT code", "known_error": "In our tests on over 100 crystals, our DFT code's and VASP's mean charges of an element differed by 0.01 e in the median, and by about 0.3 e at most, in perchlorates, where our DFT code's match a calculation with all the electrons."}, "notes": ["A Bader charge is not an oxidation state: in a salt it's usually smaller, and in an alloy it also counts how the atoms share the space.", "Our own script averages the atoms' charges, and gives any maximum of the density on a bond between two like atoms of a non-metal or metalloid to those atoms.", "Electrons between the atoms, as in an electride, count as an atom's unless the density has a maximum there.", "The remaining notes are on the crystal's structure and ground state.", "r²SCAN puts the magnetic metals Cr, Fe and Co too low in energy beside many of their compounds, so one that has been made can seem unstable, most of all where that element is among its competing phases.", "r²SCAN can give a metal moments that are too large, or that the real one lacks, and can choose the wrong order."], "structure": {"cell": {"a": 7.666, "b": 3.629, "c": 5.487, "beta": 132.34}, "sites": [["Fe", "4i", 0.2056, 0, 0.6186], ["Ni", "4i", 0.4037, 0, 0.2049], ["Cu", "2a", 0, 0, 0]], "relaxed_in": "r²SCAN", "starting_structure": "a calculated one from the Alexandria database"}, "values": {"mean_charges_e": {"Fe": 0.34, "Ni": -0.26, "Cu": -0.16}, "mean_basin_volumes_Å3": {"Fe": 10.9, "Ni": 11.7, "Cu": 11.4}}, "ground_state": {"method": "r²SCAN", "program": "our DFT code", "energy_above_hull_meV_per_atom": 85, "magnetic_order": "ferromagnetic"}, "run_times": {"this_property": ["Our DFT code, r²SCAN single point with Bader charges (5 atoms, 1,620 k-points, spin-polarised): 44 s on 16 vCPUs (AMD EPYC)."]}}